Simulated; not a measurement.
{"step": "SiBrI3* → SiBrI2* + I*", "face": "HfSi(210)", "about": "Part of a network of reactions for the thermal atomic layer deposition of HfSi on itself. The slab was cut from the crystal at rev-vdW-DF2's lattice (a = 6.878, b = 3.778, c = 5.234 Å), and is 6.0 Å thick, with its lowest 42% of atoms held and Si outermost. In rev-vdW-DF2 it had the lowest surface energy of 39 endings of 9 low-index faces that aren't polar, each in its smallest cell, at chemical potentials midway between those of the film's equilibria with its two neighbouring solids. In rev-vdW-DF2's tests of this slab with Cl, CO and an adatom, a finer k-mesh than the energies' moved an energy of adsorption by up to 0.004 eV (0.2%), a wider cell (where the site was the same) by 0.009 eV (0.5%), and more held layers by 0.07 eV (4.1%), where the percentages are of those energies' mean size.", "method": "Plane-wave PAW DFT in our DFT code. rev-vdW-DF2 made the structures and vibrations, from starts that learned potentials proposed, and r²SCAN+rVV10, optB88-vdW and RPBE are single points on those structures. optB88-vdW is close kin to rev-vdW-DF2, so their agreement shows little, and RPBE has no dispersion, so it binds large fragments too weakly. A star marks what is adsorbed. Each fragment is alone in its cell on a clean face, where a film that grows is crowded and rough. Energies are electronic, with no zero-point energy unless they say so. The slab is Hf24Si24, with its lowest 20 atoms held, in a cell of 1.07 nm² by 22.5 Å, with a dipole correction. Its k-mesh is 2×2 shifted for structures and 3×3 for energies, which are extrapolated from a Gaussian smearing of 0.2 eV. Each energy had a search for lower electronic states. rev-vdW-DF2's also tested for a magnet, and the other methods have spin only where it found one. Wavenumbers are with the slab held still, so by the reduced mass the stretch of a bond to one of its atoms is too low, by up to about half where that atom is much the lighter. Reactants and products are each at their lowest found, and apart, from runs that aren't among those timed here. For a metal complex that any cycle doses, a whole silane, H2, O2, O3 and N2O, that is only among the forms in which it lands from the gas. Free molecules and solids were relaxed in rev-vdW-DF2 too, in cells and meshes of their own, and each method has one cutoff for them and the slab. Atoms count as bonded within 1.22 times the sum of their covalent radii plus 0.1 Å, and hollows of different stacking aren't told apart.", "search": "The learned potential PET-MAD began 18 scans and 40 guesses with the bonds half made, and refined the lowest, which it also tried at 24 other places. Another learned potential climbed from 32 copies of the lowest tops. DFT tried 4 of the lowest paths, and a lower one may exist. Moves between sites and conformers are taken to be faster than the step. One calculator jumped between all these structures, which is the likely cause of any warning on its trajectory's energy.", "known_errors": ["Against 15 barriers of small molecules on Ru, Rh, Ir and NiAl, derived from measurements (three are those of functionals that match molecular beams, one of them RPBE), the mean absolute error was 0.41 eV (46% of the mean size) in rev-vdW-DF2, 0.50 (55%) in r²SCAN+rVV10, 0.35 (39%) in optB88-vdW and 0.16 (18%) in RPBE. On average rev-vdW-DF2 put the 7 from the gas 0.56 eV (77%) too low, the 5 splittings on the surface 0.29 eV (31%) too low and the 3 recombinations 0.28 eV (22%) too high. In rev-vdW-DF2, 29 differences between them of over 0.2 eV (0.87 on average) were 58% off, and 86% had the right sign. So rev-vdW-DF2 missed our pass mark (0.2 eV and 25%, with differences under 50% off and 85% right in sign). RPBE met it. Trends between faces are barely tested. No measured case had a halogen, a precursor or a large ligand, or was on Mo or a silicide.", "A random 162 steps were searched again on PET-MAD alone, about three times as hard and from another seed. In rev-vdW-DF2 its top was over 0.1 eV lower (about 14% of a typical barrier) in 24, and that much higher in 11. Only 10 of the lower ones were converged saddles that lead to the products, and those were at most 0.5 eV lower.", "As a test of the program alone, VASP made r²SCAN+rVV10 single points on the same structures for 1099 steps of smaller fragments without spin. Its barriers differed from our DFT code's by a mean 0.004 eV (0.6% of their mean size), and by at most 0.03."], "outcome": "The top is a saddle that was converged on DFT's forces, with a negative curvature along its mode. DFT relaxations from its two sides gave the structures before and after it. Those could stop at 0.05 eV/Å, so either may be a shelf and no true minimum.", "top_above_the_free_molecule_eV": {"rev-vdW-DF2": -3.52, "r²SCAN+rVV10": -3.35, "optB88-vdW": -3.6, "RPBE": -1.52, "range": "2.08 eV, 69% of their mean size (0.25 eV without RPBE)", "signs": "agree"}, "rates": {"about": "By transition-state theory, at kT/h over the highest in free energy of the top and the two sides, with no tunnelling, diffusion or count of equivalent paths. Where two fragments meet, a constant is per site, and is to be multiplied by both coverages. The adsorbate's atoms vibrate harmonically on a rigid slab, with imaginary modes and those under 50 cm⁻¹ raised to that, which understates the entropy of what is loosely bound.", "°C": [200, 300, 400], "backward": {"rev-vdW-DF2_zero_point_change_to_the_top_eV": -0.02, "rev-vdW-DF2_prefactor_over_the_top_at_300_°C_per_s": "3.2e+12", "log10_rate_constant_per_s": {"rev-vdW-DF2": [10.5, 10.8, 11.1], "r²SCAN+rVV10": [8.8, 9.4, 9.9], "optB88-vdW": [10.1, 10.5, 10.9], "RPBE": [5.0, 6.3, 7.3], "range": [5.5, 4.5, 3.8], "range_without_RPBE": [1.7, 1.4, 1.2]}}}, "in_rev-vdW-DF2": {"apart": {"SiBrI2*": "Si to 1 Hf; I to 1 Hf (×2)", "I*": "I to 1 Hf"}, "along_the_path": {"before": {"eV_against_the_top_on_the_structures_mesh": -0.06, "parting_Si2–I5_Å": 3.03, "bonded": "Br to 1 Hf; Si to 1 Si; I to 1 Hf; I to 2 Hf (×2)"}, "top": {"eV_against_the_top_on_the_structures_mesh": 0.0, "parting_Si2–I5_Å": 3.3, "bonded": "Br to 1 Hf; Si to 1 Si; I to 1 Hf; I to 2 Hf (×2)"}, "after": {"eV_against_the_top_on_the_structures_mesh": -0.03, "parting_Si2–I5_Å": 3.79, "bonded": "Br to 1 Hf; Si to 1 Si; I to 1 Hf; I to 2 Hf (×2)"}}, "at_the_top": {"bonds_to_the_slab_Å": {"Br1–Hf(s)": [2.7], "Si2–Si(s)": [2.43], "I3–Hf(s)": [2.9], "I4–Hf(s)": [3.05, 3.19], "I5–Hf(s)": [3.03, 3.42]}, "own_bonds_Å": {"Br1–Si2": 2.54, "Si2–I3": 3.03, "Si2–I4": 3.04}, "bader_charge_e": -1.4, "bader_charges_e": {"Br1": -0.56, "Si2": 0.59, "I3": -0.47, "I4": -0.46, "I5": -0.5}, "work_function_eV": {"clean": 4.4, "with_it": 4.74}, "d_band_centre_of_the_bonded_atoms_when_clean_eV": 1.4, "largest_move_of_a_slab_atom_Å": 0.23, "wavenumbers_cm-1": "17i 28 41 45 49 57 68 77 85 89 98 128 135 198 251", "structure_Å": "Br1 0.00 0.00 2.41; Si2 -0.95 -2.35 2.24; I3 1.79 -3.62 2.43; I4 -3.85 -1.47 2.05; I5 -1.93 -5.50 1.94; Hf(s) 0.02 0.09 -0.29; Si(s) -1.53 -2.17 -0.12; Hf(s) 2.36 -4.55 -0.25; Hf(s) -3.33 -0.14 -0.81; Hf(s) -3.96 -3.41 -0.30; Hf(s) -0.93 -4.83 -0.84; Hf(s) -1.58 -8.01 -0.35"}}, "notes": ["SiBrI3* has no energy, as it relaxed to SiBrI2* + I*."], "doubts": ["Some of these results are doubtful; see the notes after them."], "notes_on_the_results": {"doubts": ["On PET-MAD the molecule broke as it landed in 76 of 112 tries, so it probably also has a faster way to split than this one."]}, "run_times": ["a search for a fragment's poses with the learned potential PET-MAD (53 atoms): 484 s on 16 vCPUs (Intel Xeon).", "a search for a step's saddles with the learned potential PET-MAD (53 atoms): 508 s on 16 vCPUs (AMD EPYC).", "rev-vdW-DF2 search for a saddle and its ends in our DFT code, with the learned potential PET-MAD choosing the steps, 2 runs (53 atoms): 282 to 361 s each on 16 vCPUs (AMD EPYC, Intel Xeon).", "rev-vdW-DF2 relaxation of a slab in our DFT code (48 atoms): 69 s on 16 vCPUs (Intel Xeon).", "rev-vdW-DF2 single point on a slab in our DFT code, with a search for lower electronic states, 3 runs (48 to 53 atoms): 25 to 493 s each on 16 vCPUs (Intel Xeon).", "r²SCAN+rVV10 single point on a slab in our DFT code, with a search for lower electronic states, 2 runs (48 to 53 atoms): 90 to 192 s each on 16 vCPUs (AMD EPYC, Intel Xeon).", "optB88-vdW single point on a slab in our DFT code, with a search for lower electronic states, 2 runs (48 to 53 atoms): 45 to 50 s each on 16 vCPUs (AMD EPYC).", "RPBE single point on a slab in our DFT code, with a search for lower electronic states, 2 runs (48 to 53 atoms): 24 to 42 s each on 16 vCPUs (AMD EPYC).", "searches for saddles and their ends with a learned potential, and not DFT (53 atoms): 20 s on one shared H100.", "rev-vdW-DF2 force constants of an adsorbate by finite differences in our DFT code (53 atoms): 281 s on 16 vCPUs (AMD EPYC)."]}